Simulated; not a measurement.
{"series": "Core levels of the products of the adsorption of the disubstituted silanes, SiH2X2, on bare anatase TiO₂(101)", "what_changes": "the group X", "about": "These values are gathered from the members' own records, and the series may have further members that aren't given here. A pair of members is compared in the methods that have both. The methods disagree on it if two put it in opposite orders, each by more than any stated margin, and it's otherwise too close to tell if one is within that margin. Signs are counted likewise. A percentage is null where the mean size is within the margin. Agreement between methods doesn't show that they're right.", "quantities": [{"quantity": "Si 2p3/2 binding energy from the clean face's vacuum level, in eV", "methods_and_checks": ["Plane-wave PAW DFT in VASP 6.6.1, as the difference of total energies with and without a core hole, corrected on a surface for the hole's periodic images. Each functional takes the same structure, which r²SCAN+rVV10 in our DFT code relaxed, mostly from a learned potential's proposal. Each element's binding energies are tied to one measured line, so the functionals' agreement on their size shows little, and it's their changes between members that test them. The runs have a frozen core, and on our test molecules r²SCAN's 2p shifts of Al, Si, P and S were on average 6 to 7% larger than all-electron PySCF's, by up to 0.6 eV, and some metals' were off by as large a share or more. A small shift whose initial- and final-state parts nearly cancel can be off by a larger one. A member with unlike atoms of an element gives the sort that its note names. Unless the quantity names an element, that atom can be of another element from one member to the next, as the one that binds comes first. Outside metals each face has its own zero, its vacuum level, so a change of binding energy between faces includes that of their potentials, and spectra wouldn't show it as it stands. Members can differ in their site and coverage, and their own records have the known errors."], "members": [{"member": "SiH2Cl2", "note": "2p3/2 of Si in ClH2Si, bonded to 2 H and Cl, and to O of the surface; its sort is unchecked against measurements", "r²SCAN": 107.24, "HSE06": 107.36, "PBEsol": 107.08}, {"member": "SiH2I2", "note": "2p3/2 of Si in H2ISi, bonded to 2 H and I, and to O of the surface; its sort is unchecked against measurements", "r²SCAN": 107.04, "HSE06": 107.14, "PBEsol": 106.91}], "agreement": {"margin": 0.1, "all methods": {"on_each_member's_sign": {"agree": 2, "disagree": 0}, "on_each_pair's_order": {"agree": 1, "disagree": 0}}, "HSE06 against r²SCAN": {"on_each_member's_sign": {"agree": 2, "disagree": 0}, "on_each_pair's_order": {"agree": 1, "disagree": 0}, "mean_difference": 0.11, "mean_absolute_difference_as_percent_of_the_mean_size": 0.1, "mean_absolute_difference_in_changes_between_members_as_percent_of_their_mean_size": 10.0}, "PBEsol against r²SCAN": {"on_each_member's_sign": {"agree": 2, "disagree": 0}, "on_each_pair's_order": {"agree": 1, "disagree": 0}, "mean_difference": -0.145, "mean_absolute_difference_as_percent_of_the_mean_size": 0.1, "mean_absolute_difference_in_changes_between_members_as_percent_of_their_mean_size": 15.0}}}, {"quantity": "shift of the named atom's line from the free molecule's, in eV", "methods_and_checks": ["Plane-wave PAW DFT in VASP 6.6.1, as the difference of total energies with and without a core hole, corrected on a surface for the hole's periodic images. Each functional takes the same structure, which r²SCAN+rVV10 in our DFT code relaxed, mostly from a learned potential's proposal. Each element's binding energies are tied to one measured line, so the functionals' agreement on their size shows little, and it's their changes between members that test them. The runs have a frozen core, and on our test molecules r²SCAN's 2p shifts of Al, Si, P and S were on average 6 to 7% larger than all-electron PySCF's, by up to 0.6 eV, and some metals' were off by as large a share or more. A small shift whose initial- and final-state parts nearly cancel can be off by a larger one. A member with unlike atoms of an element gives the sort that its note names. Unless the quantity names an element, that atom can be of another element from one member to the next, as the one that binds comes first. Outside metals each face has its own zero, its vacuum level, so a change of binding energy between faces includes that of their potentials, and spectra wouldn't show it as it stands. Members can differ in their site and coverage, and their own records have the known errors."], "members": [{"member": "SiH2Cl2", "note": "2p3/2 of Si in ClH2Si, bonded to 2 H and Cl, and to O of the surface; counted from free SiH2Cl2's Si bonded to 2 H and 2 Cl; its sort is unchecked against measurements", "r²SCAN": -1.6, "HSE06": -1.53, "PBEsol": -1.66}, {"member": "SiH2I2", "note": "2p3/2 of Si in H2ISi, bonded to 2 H and I, and to O of the surface; counted from free SiH2I2's Si bonded to 2 H and 2 I; its sort is unchecked against measurements", "r²SCAN": -0.98, "HSE06": -0.93, "PBEsol": -1.06}], "agreement": {"margin": 0.1, "all methods": {"on_each_member's_sign": {"agree": 2, "disagree": 0}, "on_each_pair's_order": {"agree": 1, "disagree": 0}}, "HSE06 against r²SCAN": {"on_each_member's_sign": {"agree": 2, "disagree": 0}, "on_each_pair's_order": {"agree": 1, "disagree": 0}, "mean_difference": 0.06, "mean_absolute_difference_as_percent_of_the_mean_size": 4.7, "mean_absolute_difference_in_changes_between_members_as_percent_of_their_mean_size": 3.2}, "PBEsol against r²SCAN": {"on_each_member's_sign": {"agree": 2, "disagree": 0}, "on_each_pair's_order": {"agree": 1, "disagree": 0}, "mean_difference": -0.07, "mean_absolute_difference_as_percent_of_the_mean_size": 5.4, "mean_absolute_difference_in_changes_between_members_as_percent_of_their_mean_size": 3.2}}}, {"quantity": "shift from the substrate's own line, of a surface atom that the species has changed, in eV", "methods_and_checks": ["Plane-wave PAW DFT in VASP 6.6.1, as the difference of total energies with and without a core hole, corrected on a surface for the hole's periodic images. Each functional takes the same structure, which r²SCAN+rVV10 in our DFT code relaxed, mostly from a learned potential's proposal. Each element's binding energies are tied to one measured line, so the functionals' agreement on their size shows little, and it's their changes between members that test them. The runs have a frozen core, and on our test molecules r²SCAN's 2p shifts of Al, Si, P and S were on average 6 to 7% larger than all-electron PySCF's, by up to 0.6 eV, and some metals' were off by as large a share or more. A small shift whose initial- and final-state parts nearly cancel can be off by a larger one. A member with unlike atoms of an element gives the sort that its note names. Unless the quantity names an element, that atom can be of another element from one member to the next, as the one that binds comes first. Outside metals each face has its own zero, its vacuum level, so a change of binding energy between faces includes that of their potentials, and spectra wouldn't show it as it stands. Members can differ in their site and coverage, and their own records have the known errors."], "members": [{"member": "SiH2Cl2", "note": "2p3/2 of surface Ti bonded to 5 O, and to Cl of the species; the mean of 1 at -0.10 and 1 at 0.14 in r²SCAN; its own record has a doubt; its sort is unchecked against measurements. At least one line's energy was slow to settle, probably as electrons drifted into a level that the hole pulls down, so every functional's value may include some or all of that transfer.", "PBEsol": 0.01}, {"member": "SiH2I2", "note": "2p3/2 of surface Ti bonded to 5 O, and to I of the species; the mean of 1 at -0.24 and 1 at -0.20 in r²SCAN; its own record has a doubt; its sort is unchecked against measurements. At least one line's energy was slow to settle, probably as electrons drifted into a level that the hole pulls down, so every functional's value may include some or all of that transfer.", "HSE06": -0.29, "PBEsol": -0.2}]}]}